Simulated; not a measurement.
{"material": "amorphous Si₉₂B₈ oxynitride with 89% N", "family": "silicate glasses and oxynitrides", "design": {"base": "Si", "second": "B", "second_percent": 8, "third": null, "third_percent": 0, "fourth": null, "fourth_percent": 0, "nitrogen": 89}, "nominal_atomic_percent": {"B": 3.4, "N": 51.23, "O": 6.33, "Si": 39.04}, "method": "One cell of this glass, which learned potentials quenched from the melt and DFT then relaxed. One cell's values scatter about the glass's. Springs kept the hot anions from pairing. So fast a quench leaves more disorder than a real glass has, and the composition may really crystallise or unmix. VASP then calculated the cells in r²SCAN+rVV10 at one k-point, without spin. A cell counts as relaxed if no force is over 0.15 eV/Å. A learned potential proposes how the ions follow a strain or a field, and directions in which it slides are pinned. That can leave one cell's modulus a fifth too high. The moduli are Voigt's averages, an upper bound. Neighbours are counted within 1.32 times the cation's usual distance to its three nearest anions, and their means are over the cations. The mean bond length averages each kind of bond's median. The formation energy is from the elements' crystals and molecules, whose runs had their own cutoff and k-meshes, with no correction. The electrons' responses are plain r²SCAN's. The spectrum is of independent electrons on a finer mesh, with the empty bands raised by HSE06's shift. Tauc's line is fitted where α is 30,000 to 200,000 per cm, and no gap is given where it ends well below the cells' lowest transitions. The index is at 633 nm, from ε∞ in a finite field, with that spectrum's dispersion.", "check_against_measurements": {"summary": "Against measurements on dense films and bulk glasses of oxides and oxynitrides, this method's mean error, and its root-mean-square error in a change, were: density 1% low and 5% (45 cases); Young's modulus 18% low and 21% (29 cases); index 1% high and 3% (34 cases); dielectric constant κ 3% low and 37% (76 cases); Tauc gap 13% low and 23% (31 cases, and 1 with no value). Over amorphous materials of all sorts, they were 1% high and 2% for 50 bond lengths, and 1% high and 13% for 53 coordination numbers. No formation energy or thermal conductivity was compared.", "properties": {"density": {"bar": "met", "least_change_taken_as_resolved": "12%"}, "Young's modulus": {"bar": "missed, with an error in a change of 21% (23% among films), against a bar of 11% and 64% for predicting no change", "least_change_taken_as_resolved": "26%"}, "refractive index": {"bar": "missed, with an error in a change of 4.1% among films, against a bar of 3.5% and 19% for predicting no change", "least_change_taken_as_resolved": "7%"}, "dielectric constant κ": {"bar": "missed, with an error in a change of 37% (45% among films), against a bar of 15% and 90% for predicting no change", "least_change_taken_as_resolved": "45%"}, "Tauc gap": {"bar": "missed, with an error in a change of 23%, against a bar of 9% and 39% for predicting no change", "least_change_taken_as_resolved": "26%"}, "mean bond length": {"bar": "missed, with an error in a change of 2.7% among films, against a bar of 2% and 22% for predicting no change", "least_change_taken_as_resolved": "4%"}, "mean coordination number": {"bar": "missed, with an error in a change of 13% (15% among films), against a bar of 10% and 69% for predicting no change", "least_change_taken_as_resolved": "17%"}}}, "caution": "Some of these results are doubtful; see the notes after them.", "atoms_in_the_cell": {"B": 3, "N": 49, "O": 7, "Si": 38}, "density_g_per_cm3": 3.0, "youngs_modulus_gpa": 250.993, "mean_coordination": 3.927, "mean_bond_length_angstrom": 1.714, "formation_energy_ev_per_atom": -1.283, "bulk_modulus_gpa": 165.302, "shear_modulus_gpa": 100.644, "failures": [], "structure_from_the_learned_potential": {"cubic_cell_side_angstrom": 10.183, "positions_angstrom": {"B": [[7.417, 2.011, 7.612], [9.079, 10.006, 1.455], [0.516, 1.441, 4.586]], "N": [[5.212, 3.913, 0.225], [3.997, 8.669, 10.105], [7.21, 7.355, 4.222], [1.845, 9.994, 1.085], [6.676, 9.544, 9.281], [6.034, 6.22, 6.374], [7.94, 10.135, 5.082], [1.916, 8.877, 3.865], [0.346, 0.427, 5.619], [9.131, 9.014, 7.517], [4.675, 3.893, 5.324], [3.604, 7.397, 7.32], [0.31, 4.139, 1.876], [1.177, 4.418, 9.159], [7.127, 4.6, 8.476], [0.42, 2.06, 0.68], [8.323, 6.14, 1.904], [3.057, 6.105, 9.839], [2.41, 2.695, 7.151], [2.91, 3.353, 0.416], [2.097, 5.068, 6.547], [9.389, 10.078, 10.166], [3.98, 9.896, 2.538], [4.425, 1.08, 0.027], [3.803, 6.59, 4.642], [2.96, 4.352, 3.151], [8.938, 0.955, 2.355], [4.401, 4.532, 8.01], [9.798, 2.546, 4.393], [4.576, 0.713, 7.625], [6.535, 10.042, 3.115], [8.243, 4.872, 4.839], [1.969, 0.456, 8.894], [5.1, 2.328, 2.34], [7.077, 2.566, 3.835], [1.357, 1.311, 3.363], [9.647, 3.765, 7.137], [5.818, 5.074, 3.004], [6.7, 2.054, 8.878], [2.812, 10.125, 6.162], [7.577, 3.557, 1.148], [4.996, 1.233, 4.898], [8.673, 6.393, 7.073], [7.279, 2.643, 6.351], [5.628, 6.837, 9.054], [0.964, 7.8, 6.031], [5.371, 8.831, 5.58], [0.961, 6.986, 8.287], [5.999, 7.691, 1.533]], "O": [[9.126, 5.041, 9.751], [9.1, 8.735, 1.979], [3.308, 7.346, 2.185], [0.475, 6.82, 0.686], [1.18, 6.376, 3.451], [8.192, 7.678, 9.928], [8.42, 0.992, 7.684]], "Si": [[4.339, 2.563, 0.865], [4.409, 8.404, 1.641], [6.801, 6.534, 2.708], [8.834, 4.698, 1.154], [4.518, 0.055, 6.025], [0.774, 0.569, 10.153], [9.036, 0.061, 6.341], [1.258, 3.441, 0.365], [4.301, 4.972, 3.972], [1.151, 3.904, 7.467], [1.504, 9.32, 5.458], [5.833, 5.534, 7.921], [6.42, 3.478, 2.511], [8.355, 9.727, 8.876], [6.744, 8.992, 4.504], [2.233, 10.121, 2.74], [0.053, 2.141, 2.471], [3.794, 4.54, 9.649], [2.801, 1.046, 7.504], [1.474, 4.883, 2.957], [8.734, 4.97, 8.091], [3.129, 10.132, 10.119], [8.754, 3.468, 5.517], [6.532, 7.927, 10.021], [2.548, 7.31, 3.622], [3.518, 4.002, 6.637], [7.78, 0.955, 3.627], [4.738, 7.273, 5.958], [9.16, 7.379, 1.074], [2.042, 6.752, 6.926], [5.596, 0.734, 9.011], [9.904, 7.54, 7.246], [5.949, 2.652, 5.215], [3.99, 7.325, 9.034], [7.598, 6.18, 5.572], [5.116, 0.805, 3.191], [1.341, 6.108, 9.637], [6.713, 3.531, 9.755]]}}, "structure_relaxed_by_dft": {"cubic_cell_side_angstrom": 10.166, "positions_angstrom": {"B": [[7.412, 2.021, 7.602], [9.04, 9.996, 1.456], [0.542, 1.46, 4.582]], "N": [[5.197, 3.908, 0.223], [3.998, 8.655, 10.084], [7.201, 7.34, 4.218], [1.839, 9.974, 1.075], [6.661, 9.523, 9.262], [6.025, 6.206, 6.36], [7.931, 10.122, 5.08], [1.902, 8.861, 3.85], [0.356, 0.446, 5.615], [9.121, 8.999, 7.505], [4.66, 3.882, 5.314], [3.602, 7.388, 7.303], [0.302, 4.123, 1.878], [1.184, 4.412, 9.143], [7.117, 4.59, 8.46], [0.421, 2.052, 0.67], [8.303, 6.121, 1.9], [3.05, 6.1, 9.816], [2.403, 2.689, 7.134], [2.898, 3.352, 0.424], [2.093, 5.063, 6.536], [9.363, 10.06, 10.151], [3.974, 9.871, 2.533], [4.409, 1.082, 0.026], [3.791, 6.578, 4.635], [2.946, 4.338, 3.146], [8.921, 0.964, 2.352], [4.391, 4.521, 7.994], [9.819, 2.575, 4.381], [4.567, 0.711, 7.612], [6.532, 10.019, 3.1], [8.234, 4.867, 4.821], [1.958, 0.446, 8.866], [5.095, 2.314, 2.332], [7.069, 2.562, 3.827], [1.363, 1.315, 3.345], [9.63, 3.752, 7.13], [5.8, 5.068, 3.001], [6.689, 2.053, 8.862], [2.815, 10.103, 6.14], [7.556, 3.549, 1.148], [4.996, 1.228, 4.884], [8.66, 6.378, 7.061], [7.276, 2.637, 6.336], [5.62, 6.817, 9.041], [0.962, 7.797, 6.024], [5.37, 8.815, 5.566], [0.958, 6.971, 8.274], [5.985, 7.673, 1.535]], "O": [[9.122, 5.02, 9.735], [9.072, 8.724, 1.979], [3.288, 7.328, 2.176], [0.474, 6.817, 0.695], [1.16, 6.355, 3.468], [8.175, 7.656, 9.912], [8.412, 0.993, 7.674]], "Si": [[4.325, 2.562, 0.867], [4.395, 8.383, 1.637], [6.79, 6.52, 2.709], [8.82, 4.681, 1.157], [4.518, 0.055, 6.01], [0.766, 0.561, 10.126], [9.033, 0.07, 6.332], [1.249, 3.435, 0.366], [4.287, 4.962, 3.966], [1.149, 3.901, 7.457], [1.499, 9.312, 5.44], [5.824, 5.52, 7.905], [6.403, 3.473, 2.508], [8.339, 9.706, 8.86], [6.743, 8.977, 4.495], [2.227, 10.103, 2.728], [0.054, 2.144, 2.457], [3.776, 4.534, 9.632], [2.792, 1.041, 7.481], [1.445, 4.852, 2.996], [8.72, 4.959, 8.081], [3.122, 10.112, 10.093], [8.751, 3.468, 5.503], [6.514, 7.91, 10.007], [2.532, 7.291, 3.617], [3.508, 3.995, 6.623], [7.768, 0.956, 3.621], [4.733, 7.259, 5.944], [9.139, 7.362, 1.082], [2.041, 6.748, 6.912], [5.584, 0.734, 8.999], [9.888, 7.524, 7.234], [5.941, 2.651, 5.206], [3.984, 7.312, 9.013], [7.588, 6.171, 5.562], [5.112, 0.798, 3.182], [1.339, 6.103, 9.628], [6.702, 3.527, 9.742]]}}, "notes_on_the_results": {"known_limit": "Over the 6 cells of amorphous Si₉₂B₈ oxynitride with 89% N, 2 of the 20 B atoms have only two neighbours. The learned potential's fast quench often leaves such atoms, so boron's coordination here, and the properties that depend on it, needn't be a real glass's."}, "run_times": ["melt and quench on the learned potential PET-MAD-S 1.6 (with VASP's single points, to correct its pressure), 6 runs (97 to 101 atoms): 5,475 to 8,568 s each on 4 vCPUs (AMD EPYC).", "r²SCAN+rVV10 relaxation in VASP, 6 runs (97 to 101 atoms): 174 to 308 s each on 16 vCPUs (AMD EPYC, Intel Xeon).", "r²SCAN response to a field in VASP, 4 runs (97 to 101 atoms): 347 to 1,244 s each on 16 vCPUs (AMD EPYC, Intel Xeon).", "r²SCAN+rVV10 force constants in VASP, 4 runs (97 to 101 atoms): 292 to 505 s each on 16 vCPUs (AMD EPYC, Intel Xeon).", "r²SCAN+rVV10 elastic constants in VASP, 6 runs (97 to 101 atoms): 478 to 1,471 s each on 16 vCPUs (AMD EPYC, Intel Xeon).", "HSE06 levels in VASP, 4 runs (97 to 101 atoms): 94 to 135 s each on 16 vCPUs (AMD EPYC, Intel Xeon).", "r²SCAN optical spectrum in VASP, 4 runs (97 to 101 atoms): 189 to 617 s each on 16 vCPUs (AMD EPYC)."]}